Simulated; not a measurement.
{"formula": "BiGaO3", "space_group": "Cm", "property": "refractive index and optical absorption", "method": {"name": "r²SCAN with spin–orbit coupling, by independent particles, with the shift that would give HSE06's gap without the coupling, and without excitons, local fields or phonons", "program": "dft", "known_error": "In our tests it missed 15 measured gaps of compounds of Tl, Pb or Bi by 0.4 eV on average, mostly too low, and eight refractive indices were 4% too high."}, "notes": ["Each transition is smeared by 0.1 eV, which limits how well an onset is placed.", "The remaining notes are on the crystal's structure and ground state.", "With spin–orbit coupling a gap in r²SCAN is usually too narrow, so it needn't be nearer the real one than the gap without."], "caution": "The crystal's structure or ground state is in some doubt; see the notes after the results.", "structure": {"cell": {"a": 5.256, "b": 5.232, "c": 4.744, "beta": 92.81}, "sites": [["Bi", "2a", 0, 0, 0], ["Ga", "2a", 0.4519, 0, 0.5629], ["O", "2a", 0.4249, 0, 0.178], ["O", "4b", 0.1993, 0.247, 0.6998]], "relaxed_in": "r²SCAN", "starting_structure": "a calculated one from the Open Quantum Materials Database"}, "values": {"refractive_index_at_long_wavelengths": 2.26, "electronic_permittivity": 5.11, "refractive_index_at_589_nm": 2.35, "refractive_index_at_589_nm_by_polarisation": {"at 15° from c": 2.22, "along b": 2.41, "at 18° from a": 2.41}, "birefringence_at_long_wavelengths": 0.159, "birefringence_at_589_nm": 0.192, "abbe_number": 19, "onset_of_direct_absorption_at_1_per_μm_eV": 3.74, "onset_above_band_gap_eV": 0.7, "onset_of_direct_absorption_at_10_per_μm_eV": 4.25, "direct_absorption_at_589_nm_per_μm": 0, "efficiency_of_an_ideal_solar_cell_0.5_μm_thick_by_direct_absorption_percent": 0.3}, "ground_state": {"method": "r²SCAN", "program": "dft", "energy_above_hull_meV_per_atom": 28, "magnetic_order": "none"}, "notes_on_the_results": {"notes": ["Every transition is moved up by 0.64 eV, which without the coupling would make the least direct gap 4.08 eV, as in HSE06. The coupling narrows r²SCAN's least direct gap by 0.34 eV, to 3.11 eV, which the shift makes 3.74 eV. It narrows r²SCAN's band gap by 0.29 eV, and the same change turns the 3.34 eV in HSE06 into 3.05 eV.", "Some polarisation reaches 1 per μm at 3.74 eV, and at 4.13 eV all of them do, a spread of 0.39 eV. The first polarisation lies along b and the last at 4° from c, 90° apart.", "Up to 11 eV, the mean ε₂, smoothed, has peaks of 6.4 at 4.9 eV, 6.2 at 5.7 eV and 6.6 at 7.6 eV.", "Sunlight (AM1.5G) offers 1.6 mA/cm² above the band gap of 3.05 eV, of which a film 500 nm thick on a mirror, with no reflection at its front, absorbs 0.1 by direct transitions. With only the radiative loss of a perfect absorber with that gap, a film's efficiency would be 0.3%. With so indirect a gap a real film also absorbs with a phonon's help, as silicon does, and could be far more efficient.", "Without the coupling, by the same functional and shift, absorption would reach 1 per μm at 4.09 eV, which is 0.75 eV above its band gap of 3.34 eV; the spread between polarisations would be 0.43 eV; the index at 589 nm would be 2.29; the Abbe number would be 23.3; a film's efficiency would be 0.0%.", "The remaining notes are on the crystal's structure and ground state.", "The crystal's relaxation moved far from the starting structure.", "Another structure of this formula, a measured one (COD 4002370) in space group Pcca, lies 13 meV per atom below the crystal.", "Without spin–orbit coupling, a wide gap in r²SCAN of an oxide of Bi is typically within about 10% of the measured edge of absorption."]}, "run_times": {"this_property": ["r²SCAN single point (5 atoms, 144 k-points): 5 s on 4 vCPUs (AMD EPYC).", "HSE06 single point (5 atoms, 144 k-points): 9 s on 16 vCPUs (AMD EPYC).", "r²SCAN+SOC single point with band energies (5 atoms, 144 k-points, with a search for the band edges over many further k-points): 11 s on 16 vCPUs (AMD EPYC).", "r²SCAN+SOC single point with independent-particle optics (5 atoms, 256 k-points, 16,384-point k-mesh for the optics, 32 empty bands): 18 min on 16 vCPUs (AMD EPYC).", "r²SCAN single point with independent-particle optics (5 atoms, 256 k-points, 16,384-point k-mesh for the optics, 16 empty bands): 2.8 min on 16 vCPUs (AMD EPYC).", "r²SCAN single point with independent-particle optics (5 atoms, 256 k-points, 16 empty bands): 4.5 min on 4 vCPUs (AMD EPYC).", "Together these used 6.0 vCPU-hours."]}}